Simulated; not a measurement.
{"formula": "Zn2P2S6", "space_group": "C2/m", "property": "the band gap in LAK, TASK, mTASK or HLE17, semilocal stand-ins for a hybrid", "method": {"name": "a meta-GGA made for gaps, starting from the crystal as relaxed in r²SCAN+rVV10", "program": "VASP 6.6.1", "settings": {"functional": "TASK"}, "run_in": "TASK", "in_general": "Each meta-GGA is self-consistent on the ground state's structure and magnetic order, without spin–orbit coupling. Against measured gaps, our mean signed errors for s–p semiconductors and for insulators over 4.5 eV were: TASK +0.1 and −0.5 eV, mTASK +0.4 and +0.5, LAK −0.2 and −2.4, HLE17 −0.3 and −1.7, and r²SCAN −0.6 and −2.5. All were low for oxides with empty d shells, and TASK averaged −0.7 in oxides and fluorides. VASP gives the levels, and our own scripts find the band edges. Any check in GPAW calls Libxc through a wrapper of our own for LAK and HLE17, and makes some of its PAW files afresh."}, "structure": {"cell": {"a": 5.946, "b": 10.297, "c": 6.758, "beta": 106.93}, "sites": [["Zn", "4g", 0, 0.1674, 0], ["P", "4i", 0.4434, 0, 0.8303], ["S", "4i", 0.2505, 0, 0.2462], ["S", "8j", 0.2474, 0.3345, 0.2474]], "relaxed_in": "r²SCAN+rVV10", "starting_structure": "a calculated one from the Materials Project"}, "values": {"band_gap_in_TASK_in_eV": 3.32, "excess_of_the_least_direct_gap_over_the_band_gap_in_TASK_in_eV": 0.09}, "notes_on_the_results": {"notes": ["Band gap in TASK, by VASP, on the structure that r²SCAN+rVV10 gave: 3.32 eV, indirect, from a point near k = (0.33, 0.98, −0.4) to Γ. The least direct gap is 3.41 eV, at a point near k = (0.33, 0.98, −0.45). Here k is in the reciprocal axes of the conventional cell.", "Band gap in r²SCAN+rVV10 itself, by our DFT code in the ground state: 2.51 eV, indirect, from a point near k = (0.33, 1, −0.4) to Γ."]}, "run_times": {"this_calculation": ["VASP, TASK ground state and band-edge search (10 atoms, 48 k-points): 3.5 min on 16 vCPUs (Intel Xeon)."]}}